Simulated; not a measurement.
{"fragment": "Ta(NH2)F2", "formula": "TaH2NF2", "face": "ε-TaN(10-11)", "about": "Part of a network of reactions for the thermal atomic layer deposition of TaN on itself. The slab was cut from the crystal at rev-vdW-DF2's lattice (a = 5.210, c = 2.913 Å), and is 9.2 Å thick, with its lowest 58% of atoms held and N outermost. In rev-vdW-DF2 it had the lowest surface energy of 12 endings with the film's own formula, of 4 low-index faces that aren't polar, each in its smallest cell. In rev-vdW-DF2's tests of this slab with Cl, CO and an adatom, a finer k-mesh than the energies' moved an energy of adsorption by up to 0.02 eV (0.7%), a wider cell (where the site was the same) by 0.006 eV (0.3%), and more held layers by 0.03 eV (1.1%), where the percentages are of those energies' mean size. Vibrations are taken on a rigid slab, so by the reduced mass the stretch of a bond to one of its N, other than H's, can be a quarter or more too low. The film is taken to be this form of the crystal, though it may grow in another, or be amorphous.", "method": "Plane-wave PAW DFT. rev-vdW-DF2 made the structures and vibrations, from starts that learned potentials proposed, and r²SCAN+rVV10, optB88-vdW and RPBE are single points on those structures. optB88-vdW is close kin to rev-vdW-DF2, so their agreement shows little, and RPBE has no dispersion, so it binds large fragments too weakly. A star marks what is adsorbed. Each fragment is alone in its cell on a clean face, where a film that grows is crowded and rough. Energies are electronic, with no zero-point energy unless they say so. The slab is Ta48N48, with its lowest 56 atoms held, in a cell of 1.12 nm² by 25 Å, with a dipole correction. Its k-mesh is 2×2 shifted for structures and 3×3 shifted for energies, which are extrapolated from a Gaussian smearing of 0.2 eV. Each energy had a search for lower electronic states. rev-vdW-DF2's also tested for a magnet, and the other methods have spin only where it found one. Free molecules and solids were relaxed in rev-vdW-DF2 too, in cells and meshes of their own, and each method has one cutoff for them and the slab. Atoms count as bonded within 1.22 times the sum of their covalent radii plus 0.1 Å, and hollows of different stacking aren't told apart. Wavenumbers are with the slab held still, so by the reduced mass the stretch of a bond to one of its atoms is too low, by up to about half where that atom is much the lighter.", "search": "The learned potential PET-MAD relaxed 112 starts, which were made by docking it at random sites. It then tried 64 changes to the lowest. Another learned potential relaxed 144 more starts. DFT relaxed 5 of the proposed structures.", "known_errors": ["Against 9 binding energies of H, O and small molecules on Ru, Rh and Ir, derived from measurements, the mean absolute error was 0.33 eV (29% of the mean size) in rev-vdW-DF2, 0.49 (43%) in r²SCAN+rVV10, 0.33 (29%) in optB88-vdW and 0.29 (25%) in RPBE. In rev-vdW-DF2, all of them were too strong. RPBE's error is mostly that of NH₃ and two alkanes, which it binds too weakly or not at all. In rev-vdW-DF2, 7 differences between them of over 0.2 eV (0.61 on average) were 25% off, and 100% had the right sign. So rev-vdW-DF2 missed our pass mark (0.2 eV and 25%, with differences under 50% off and 85% right in sign). Trends between faces are barely tested. No measured case had a halogen, a precursor or a large ligand, or was on Mo or a compound.", "In all 26 whole reactions that were checked against tabulated enthalpies (of metal halides, carbonyls and RuO₄), all four methods put the way from the gaseous precursor to the film too far uphill, by a mean 1.6 to 1.9 eV a molecule (47% to 57% of the mean size). Their spread doesn't show this error, and how it's shared among the steps is unknown.", "A random 75 early fragments were searched again, about three times as hard and from another seed. In rev-vdW-DF2 that found a state over 0.1 eV lower (3% of a mean formation energy) in 6 of them, by at most 0.8 eV. The larger ones among them had had about 50 to 65 starts on PET-MAD, where later ones have 112."], "first_starts_that_became_something_else_on_PET-MAD": {"Ta(NH2)F* + F*": 3, "TaF2* + NH2*": 2}, "formation_energy_eV": {"reaction": "Ta(solid) + 2 HF(g) + NH3(g) → Ta(NH2)F2* + 1.5 H2(g)", "rev-vdW-DF2": -5.35, "r²SCAN+rVV10": -5.81, "optB88-vdW": -5.62, "RPBE": -4.29, "range": "1.52 eV, 29% of their mean size (0.46 eV without RPBE)", "signs": "agree"}, "in_rev-vdW-DF2": {"bonded": "Ta to 2 N and 4 Ta; F to 1 Ta; N to 1 Ta", "bonds_to_the_slab_Å": {"Ta1–N(s)": [2.01, 2.17], "Ta1–Ta(s)": [2.86, 3.08, 3.17, 3.38], "F3–Ta(s)": [2.25], "N4–Ta(s)": [2.16]}, "own_bonds_Å": {"Ta1–F2": 1.9, "Ta1–F3": 2.08, "Ta1–N4": 2.16, "N4–H5": 1.03, "N4–H6": 1.02}, "bader_charge_e": 0.15, "bader_charges_e": {"Ta1": 2.09, "F2": -0.67, "F3": -0.75, "N4": -1.27, "H5": 0.37, "H6": 0.38}, "work_function_eV": {"clean": 4.28, "with_it": 4.42}, "d_band_centre_of_the_bonded_atoms_when_clean_eV": 0.95, "largest_move_of_a_slab_atom_Å": 0.15, "wavenumbers_cm-1": "69 108 115 143 161 172 210 295 404 434 498 614 627 706 801 1483 3323 3442", "poses_and_their_eV_above_it_on_the_structures_mesh": [["Ta to 2 N and 4 Ta; F to 1 Ta; N to 1 Ta", 0.0], ["Ta to 2 N and 4 Ta; F to 1 Ta; N to 1 Ta", 0.11], ["Ta to 2 N and 4 Ta; F to 1 Ta; N to 2 Ta", 0.37], ["Ta to 1 N and 3 Ta; F to 1 Ta; N to 1 Ta", 0.43]], "structure_Å": "Ta1 0.00 0.00 1.12; F2 -0.58 -0.47 2.87; F3 0.34 2.04 1.36; N4 2.09 0.15 1.62; H5 2.36 1.01 2.11; H6 2.47 -0.65 2.13; Ta(s) -1.53 0.21 -1.29; Ta(s) 0.44 2.77 -0.77; Ta(s) 0.45 -2.44 -0.85; N(s) 0.55 0.71 -0.86; Ta(s) 2.64 0.09 -0.47; N(s) -1.08 -1.38 0.12"}, "run_times": ["a search for a fragment's poses with the learned potential PET-MAD (102 atoms): 488 s on 16 vCPUs (AMD EPYC).", "relaxations with a learned potential, and not DFT (102 atoms): 35 s on one shared H100.", "rev-vdW-DF2 relaxation of a slab, 6 runs (96 to 102 atoms): 72 to 825 s each on 16 vCPUs (AMD EPYC, Intel Xeon).", "rev-vdW-DF2 single point on a slab, with a search for lower electronic states, 3 runs (96 to 102 atoms): 51 to 1,028 s each on 16 vCPUs (AMD EPYC, Intel Xeon).", "r²SCAN+rVV10 single point on a slab, with a search for lower electronic states, 2 runs (96 to 102 atoms): 399 to 514 s each on 16 vCPUs (AMD EPYC, Intel Xeon).", "optB88-vdW single point on a slab, with a search for lower electronic states, 2 runs (96 to 102 atoms): 78 to 100 s each on 16 vCPUs (AMD EPYC).", "RPBE single point on a slab, with a search for lower electronic states, 2 runs (96 to 102 atoms): 100 to 153 s each on 16 vCPUs (Intel Xeon).", "rev-vdW-DF2 force constants of an adsorbate by finite differences in the DFT code (102 atoms): 1,859 s on 16 vCPUs (Intel Xeon)."]}